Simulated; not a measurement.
{"reaction": "Ag(NEt2) → AgH + EtN=CHMe", "what": "β-Hydride elimination from NEt2 in (diethylamido)silver, in the gas", "ligands": {"NEt2": "diethylamido"}, "about": "Each species is calculated as one uncharged molecule in vacuum, in its lowest form found, whatever its form in a real solid, liquid or vapour. Molecules are chosen to fill series, and some have never been made.", "series": ["β-Hydride elimination from NEt2 in M(NEt2), in the gas", "β-Hydride elimination from X in AgX, in the gas"], "method": {"program": "The DFT code, in Gaussian basis sets, with all electrons and scalar relativity (X2C).", "structures": "Shapes, conformers and spins were searched with the learned potential OrbMol-v2. The lowest few of each spin were then relaxed in PBE0-D3(BJ), which also gave the harmonic vibrations. That used x2c-TZVPPall on C and H, and the energies' basis on other atoms.", "energies": "Single points on those structures, each with a search for lower electronic states, in x2c-TZVPPall (quadruple zeta from K on) with added diffuse functions, and with no counterpoise correction. Open shells are unrestricted, and so is a singlet where that lowers it. Each species has the spin that is lowest in ωB97M-V, which is the main method. ωB97M(2) is a double hybrid. Its second-order term can fail badly for a partly filled d shell, above all in the first row.", "CCSD(T)": "On restricted Hartree–Fock orbitals, in x2c-TZVPPall, plus MP2's change on going to x2c-QZVPPall with added diffuse functions. Hf to Hg instead have cc-pwCVTZ-PP and cc-pwCVQZ-PP, with core potentials. The valence is correlated, with any shells just under it, and the rest is frozen. It isn't extrapolated to a complete basis.", "thermal_terms": "An ideal gas at 1 bar, of rigid rotors with PBE0-D3(BJ)'s unscaled harmonic vibrations. The entropy of modes under about 100 cm⁻¹ is damped by Grimme's formula. Only one conformer counts, so entropies and free energies of floppy molecules are rough. All the methods share these terms, and the spin–orbit shift.", "charges_and_bond_orders": "Intrinsic charges and spin populations come from the DFT code's own form of intrinsic atomic orbitals, and bond orders are Wiberg–Mayer indices in similar orbitals.", "spin_orbit_coupling": "Its shift is that of self-consistent two-component PBE0, in a triple-zeta basis with spin–orbit core potentials on heavy atoms. A light degenerate radical has its first-order lowering instead, and a free F, Cl or Br atom has its hydride's shift plus that lowering (an atom's from the DFT code's built-in PBE atom)."}, "check_against_measurements": "This kind of step is unchecked, as the check had no such case. On 16 measured enthalpies of reductive elimination (of H2, CH4, SiH4 or a halogen, mostly from groups 13 and 14), ωB97M-V is off by a mean of 11 kJ/mol (3.7%), and passes the marks that were set beforehand.", "check_of_the_search": "Of 139 random reactions that were searched again, with 2.5 times the effort and other random starts, 0 of 263 species and 2 of 32 saddles came out over 4 kJ/mol lower. The largest fall in a barrier was 41 kJ/mol (13%). The reaction enthalpies moved by a mean of 0.1 kJ/mol (0.04%). That leaves out 1 whose repeat hadn't ended.", "products_less_reactants": {"enthalpy_at_298_K_kJ_per_mol": {"ωB97M-V": 23.9, "PBE0-D3(BJ)": 35.9, "r²SCAN-D4": 37.1, "ωB97M(2)": 32.7, "CCSD(T)": 34.6}, "agreement": "The 5 values agree on its sign. They span 13 kJ/mol, or 55% of ωB97M-V's.", "its_parts_kJ_per_mol": {"ωB97M-V electronic energy": 39.9, "spin–orbit shift": 0.4, "PBE0-D3(BJ) zero-point energy": -20.1, "heating to 298 K": 3.8}, "PBE0-D3(BJ)_entropy_at_298_K_J_per_mol_K": 155, "ωB97M-V_Gibbs_energy_at_1_bar_kJ_per_mol": {"298 K": -22, "500 K": -55, "700 K": -87}, "D3(BJ)_dispersion's_part_of_PBE0's_value_kJ_per_mol": 12.3}, "barrier": {"path": "One step, in the reactant's spin, in which a hydrogen moves from the ligand's β carbon to the centre, through a four-membered ring. No other mechanism was searched, and one may be faster.", "search": "It's the lowest found in 24 tries with the learned potential OrbMol-v2, refined in PBE0-D3(BJ). Only the potential's own saddle, which lies close by, was followed downhill to both sides.", "check_against_measurements": "This reaction counts as unchecked, as the check had too few cases like it. A check on 9 measured activation energies (of β-hydride elimination from alkyls of B, Al and Ga, and of the decay of SiH4, Si2H6 and GeH4) missed its marks, as only 5 gave a saddle in PBE0. With ωB97M-V added for such saddles, 9 of the same cases give one, and ωB97M-V is off by a mean of 10 kJ/mol (6.3%), and most on Si2H6, whose saddle lies under its products. Its changes between like molecules are 83% off, and too few are clear for a verdict.", "from_the_separate_reactants_to_the_saddle_without_tunnelling": {"enthalpy_at_298_K_kJ_per_mol": {"ωB97M-V": 141.0, "PBE0-D3(BJ)": 150.4, "r²SCAN-D4": 150.2, "ωB97M(2)": 149.0, "CCSD(T)": 154.2}, "agreement": "The 5 values agree on its sign. They span 13 kJ/mol, or 9% of ωB97M-V's.", "its_parts_kJ_per_mol": {"ωB97M-V electronic energy": 159.0, "spin–orbit shift": -0.2, "PBE0-D3(BJ) zero-point energy": -18.0, "heating to 298 K": 0.2}, "PBE0-D3(BJ)_entropy_at_298_K_J_per_mol_K": 7, "ωB97M-V_Gibbs_energy_at_1_bar_kJ_per_mol": {"298 K": 139, "500 K": 138, "700 K": 137}, "D3(BJ)_dispersion's_part_of_PBE0's_value_kJ_per_mol": 0.5}, "saddle_in_PBE0-D3(BJ)": {"imaginary_wavenumber_cm⁻¹": 1033, "breaking": [{"bond": "C–H", "length_Å": 1.474, "order": 0.5}, {"bond": "Ag–N", "length_Å": 2.349, "order": 0.25}], "forming": [{"bond": "Ag–H", "length_Å": 1.855, "order": 0.26}], "moving_hydrogen's_intrinsic_charge_e": -0.23, "centre's_intrinsic_charge_e": 0.72, "atoms_Å": "Ag 0.000 0.000 0.000; C 0.079 -1.640 3.535; C 1.009 -1.655 2.340; N 1.335 -0.331 1.904; C 2.271 -0.276 0.939; C 2.929 1.057 0.687; H -0.842 -1.101 3.298; H 0.551 -1.130 4.377; H -0.186 -2.653 3.845; H 1.915 -2.235 2.587; H 0.517 -2.231 1.517; H 2.987 -1.111 0.879; H 1.725 -0.550 -0.404; H 3.652 1.242 1.486; H 3.450 1.074 -0.271; H 2.197 1.865 0.712"}}, "rates": {"method": "Transition-state theory for this one path, with no tunnelling or recrossing. It's capped where the step or its reverse would outrun the collisions of hard spheres 5 Å across. It's the forward rate alone, in the high-pressure limit, so a small molecule at a reactor's pressure can be far slower, and a surface far faster. The rates aren't checked against measurements, and an error of 10 kJ/mol changes one 8-fold at 300 °C. The methods share their entropies, whose error can be tenfold too, and isn't in the spread.", "200 °C": {"log10_of_the_rate_per_s": {"ωB97M-V": -2.2, "PBE0-D3(BJ)": -3.3, "r²SCAN-D4": -3.2, "ωB97M(2)": -3.1, "CCSD(T)": -3.7}, "spread_across_methods_in_powers_of_ten": 1.5, "in_ωB97M-V": {"set_by": "the saddle", "ΔH_kJ_per_mol": 141, "log10_of_the_prefactor_of_exp(−ΔH/RT)_per_s": 13.3}}, "300 °C": {"log10_of_the_rate_per_s": {"ωB97M-V": 0.6, "PBE0-D3(BJ)": -0.3, "r²SCAN-D4": -0.3, "ωB97M(2)": -0.2, "CCSD(T)": -0.7}, "spread_across_methods_in_powers_of_ten": 1.2, "in_ωB97M-V": {"set_by": "the saddle", "ΔH_kJ_per_mol": 141, "log10_of_the_prefactor_of_exp(−ΔH/RT)_per_s": 13.4}}, "400 °C": {"log10_of_the_rate_per_s": {"ωB97M-V": 2.5, "PBE0-D3(BJ)": 1.8, "r²SCAN-D4": 1.8, "ωB97M(2)": 1.9, "CCSD(T)": 1.5}, "spread_across_methods_in_powers_of_ten": 1.0, "in_ωB97M-V": {"set_by": "the saddle", "ΔH_kJ_per_mol": 141, "log10_of_the_prefactor_of_exp(−ΔH/RT)_per_s": 13.5}}}, "species": [{"species": "Ag(NEt2)", "name": "(diethylamido)silver", "formula": "C4H10AgN", "spin": "singlet", "spins_tried": ["singlet", "triplet"], "starts_relaxed": {"by the learned potential": 38, "by DFT, until clearly higher": 2}, "in_PBE0-D3(BJ)": {"bonds_to_the_centre": [{"ligand": "NEt2", "count": 1, "distances_Å": {"Ag–N": 2.076}, "bond_order": 0.74, "relaxed_force_constant_N_per_m": 159, "ligand's_intrinsic_charge_e": -0.44}], "centre's_charge_e": {"intrinsic": 0.44, "Bader": 0.39}, "dipole_moment_D": 2.42, "highest_filled_level_eV": -5.1, "orbital_gap_eV": 2.85, "zero_point_energy_kJ_per_mol": 358.7, "entropy_at_298_K_J_per_mol_K": 380, "strongest_harmonic_infrared_bands_[cm⁻¹,km/mol]": [[1199, 66], [1353, 53], [2907, 241], [2944, 131], [3093, 84]], "atoms_Å": "Ag 0.000 0.000 0.000; C 0.124 -2.694 1.724; C 1.164 -2.672 0.627; N 1.564 -1.338 0.262; C 2.532 -1.354 -0.803; C 2.955 0.034 -1.231; H -0.816 -2.244 1.378; H 0.470 -2.128 2.591; H -0.097 -3.715 2.040; H 2.060 -3.204 0.992; H 0.804 -3.264 -0.235; H 3.426 -1.889 -0.439; H 2.190 -1.924 -1.687; H 3.312 0.606 -0.373; H 3.751 -0.008 -1.977; H 2.113 0.578 -1.676"}}, {"species": "AgH", "name": "silver monohydride", "formula": "HAg", "spin": "singlet", "spins_tried": ["singlet", "triplet"], "starts_relaxed": {"by the learned potential": 14, "by DFT, until clearly higher": 2}, "in_PBE0-D3(BJ)": {"bonds_to_the_centre": [{"ligand": "H", "count": 1, "distances_Å": {"Ag–H": 1.624}, "bond_order": 0.94, "relaxed_force_constant_N_per_m": 182, "ligand's_intrinsic_charge_e": -0.25}], "centre's_charge_e": {"intrinsic": 0.25, "Bader": 0.18}, "dipole_moment_D": 2.9, "highest_filled_level_eV": -6.82, "orbital_gap_eV": 4.75, "zero_point_energy_kJ_per_mol": 10.5, "entropy_at_298_K_J_per_mol_K": 205, "strongest_harmonic_infrared_bands_[cm⁻¹,km/mol]": [[1761, 68]], "atoms_Å": "Ag 0.000 0.000 0.000; H -0.021 0.575 1.519"}}, {"species": "EtN=CHMe", "name": "N-ethylethanimine", "formula": "C4H9N", "smiles": "CC=NCC", "spin": "singlet"}], "run_times": ["search over shapes, conformers and spins, with the learned potential OrbMol-v2, 3 runs (2 to 16 atoms): 11 to 90 s each on 4 vCPUs (AMD EPYC).", "PBE0-D3(BJ) relaxations and vibrations, in the DFT code (16 atoms): 213 s on 8 vCPUs (AMD EPYC).", "single points in four functionals, with PBE0's charges and bond orders, in the DFT code, 2 runs (16 atoms): 393 to 401 s each on 8 vCPUs (AMD EPYC).", "PBE0-D3(BJ) relaxations and vibrations, in the DFT code, 2 runs (2 to 14 atoms): 23 to 31 s each on 4 vCPUs (AMD EPYC).", "single points in four functionals, with PBE0's charges and bond orders, in the DFT code, 2 runs (2 to 14 atoms): 37 to 47 s each on 4 vCPUs (AMD EPYC).", "PBE0 single points without and with spin–orbit coupling, in the DFT code, 4 runs (2 to 16 atoms): 5 to 54 s each on 4 vCPUs (AMD EPYC).", "CCSD(T) in a triple-zeta basis, and MP2 in a quadruple-zeta one, in the DFT code, 3 runs (14 to 16 atoms): 19 to 315 s each on 16 vCPUs (AMD EPYC).", "CCSD(T) in a triple-zeta basis, and MP2 in a quadruple-zeta one, in the DFT code (2 atoms): 5 s on 4 vCPUs (AMD EPYC).", "search for the saddle point, with the learned potential OrbMol-v2 (16 atoms): 311 s on 4 vCPUs (AMD EPYC).", "PBE0-D3(BJ) saddle search and vibrations, in the DFT code (16 atoms): 196 s on 8 vCPUs (AMD EPYC)."]}